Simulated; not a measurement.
{"formula": "C6H7ClN2O2", "space_group": "P-1", "property": "band gap", "method": {"name": "HSE06, without phonons or spin–orbit coupling, but for the values that name the coupling", "program": "dft", "known_error": "In our tests on crystals of molecules or rare-gas atoms, HSE06's gap was 2 to 4.6 eV narrower than our G₀W₀'s and 3.8 narrower than one measured band gap, though 0.3 above one edge of absorption."}, "notes": ["HSE06's band edges were sought on its k-mesh, at points where the ground state's bands lie at or near their edges, and where its own levels pointed to a narrower gap. So a place that symmetry doesn't fix is usually taken from those bands, and is only rough.", "Coordinates of k are in the reciprocal axes of the conventional cell."], "values": {"band_gap_eV": 4.01, "gap_type": "indirect", "valence_top_at": "zone-boundary point k = (0.5, −0.5, 0.5)", "conduction_bottom_at": "zone-boundary point k = (0.5, 0, −0.5)", "least_direct_gap_eV": 4.12, "least_direct_gap_at": "near k = (−0.36, 0.22, 0.31)", "band_gap_with_spin_orbit_eV": 4.01}, "structure": {"cell": {"a": 6.831, "b": 6.682, "c": 8.981, "alpha": 102.81, "beta": 90.67, "gamma": 112.65}, "sites": [["C", "2i", 0.0013, 0.2651, 0.3188], ["C", "2i", 0.0549, 0.73, 0.8264], ["C", "2i", 0.0848, 0.2639, 0.0595], ["C", "2i", 0.1975, 0.2535, 0.3556], ["C", "2i", 0.2593, 0.2478, 0.5116], ["C", "2i", 0.328, 0.2453, 0.2414], ["H", "2i", 0.1036, 0.735, 0.1152], ["H", "2i", 0.1045, 0.7313, 0.5924], ["H", "2i", 0.1397, 0.2615, 0.8328], ["H", "2i", 0.2044, 0.7229, 0.859], ["H", "2i", 0.3721, 0.2403, 0.0149], ["H", "2i", 0.4783, 0.2313, 0.2586], ["H", "2i", 0.4733, 0.2157, 0.6316], ["O", "2i", 0.1523, 0.2666, 0.6178], ["O", "2i", 0.4408, 0.2212, 0.5241], ["N", "2i", 0.0424, 0.2699, 0.9167], ["N", "2i", 0.2702, 0.2491, 0.0993], ["Cl", "2i", 0.4447, 0.7967, 0.1557]], "relaxed_in": "r²SCAN+rVV10", "starting_structure": "a measured one from the Crystallography Open Database"}, "ground_state": {"method": "r²SCAN+rVV10", "program": "dft", "energy_above_hull_meV_per_atom": 160, "band_gap_eV": 3.22, "magnetic_order": "none"}, "notes_on_the_results": {"notes": ["Spin–orbit coupling doesn't change the gap in r²SCAN on this structure, and so is taken not to change HSE06's."]}, "run_times": {"this_property": ["HSE06 single point with band energies (36 atoms, 18 k-points, bands at 8 k-points): 12 s on 16 vCPUs (AMD EPYC).", "r²SCAN single point, 2 runs (36 atoms): 5 s (24 k-points) and 11 s (120 k-points) on 16 vCPUs (AMD EPYC).", "r²SCAN single point with band energies, 3 runs (36 atoms, 24 k-points): from 6 s (bands at 15 k-points) to 12 s (bands at 106 k-points) on 16 vCPUs (AMD EPYC), summing to 26 s.", "r²SCAN+SOC single point with band energies (36 atoms, 24 k-points, with a search for the band edges over many further k-points): 11 s on 16 vCPUs (AMD EPYC).", "Together these used 17 vCPU-minutes.", "Of these, the runs added for a study of the band edges with spin–orbit coupling (methods run: r²SCAN, r²SCAN+SOC) used 14 vCPU-minutes.", "A calculation may also rest on runs that weren't added for it."]}}